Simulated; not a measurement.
{"material": "amorphous Si₅₉Al₃₅B₆ oxynitride with 34% N", "family": "silicate glasses and oxynitrides", "design": {"base": "Si", "second": "B", "second_percent": 6, "third": "Al", "third_percent": 35, "fourth": null, "fourth_percent": 0, "nitrogen": 34}, "nominal_atomic_percent": {"Al": 13.81, "B": 2.37, "N": 20.58, "O": 39.96, "Si": 23.28}, "method": "The learned potential PET-MAD-S 1.6 cooled 6 melts of about 100 atoms (starting temperature 3800 to 4400 K) at 100 to 120 K/ps, with its pressure corrected to DFT's, to 45% of their starting temperature, and then to 300 K in a few ps. r²SCAN+rVV10 then relaxed each glass's atoms and volume at 0 K. Springs kept the hot anions from pairing. So fast a quench leaves more disorder than a real glass has, and the composition may really crystallise or unmix. VASP then calculated the cells in r²SCAN+rVV10 at one k-point, without spin. A cell counts as relaxed if no force is over 0.15 eV/Å. A learned potential proposes how the ions follow a strain or a field, and directions in which it slides are pinned. That can leave one cell's modulus a fifth too high. The moduli are Voigt's averages, an upper bound. Neighbours are counted within 1.32 times the cation's usual distance to its three nearest anions, and their means are over the cations. The mean bond length averages each kind of bond's median. The formation energy is from the elements' crystals and molecules, whose runs had their own cutoff and k-meshes, with no correction. The electrons' responses are plain r²SCAN's. The spectrum is of independent electrons on a finer mesh, with the empty bands raised by HSE06's shift. Tauc's line is fitted where α is 30,000 to 200,000 per cm, and no gap is given where it ends well below the cells' lowest transitions. The index is at 633 nm, from ε∞ in a finite field, with that spectrum's dispersion.", "check_against_measurements": {"summary": "Against measurements on dense films and bulk glasses of oxides and oxynitrides, this method's mean error, and its root-mean-square error in a change, were: density 1% low and 5% (45 cases); Young's modulus 18% low and 21% (29 cases); index 1% high and 3% (34 cases); dielectric constant κ 3% low and 37% (76 cases); Tauc gap 13% low and 23% (31 cases, and 1 with no value). Over amorphous materials of all sorts, they were 1% high and 2% for 50 bond lengths, and 1% high and 13% for 53 coordination numbers. No formation energy or thermal conductivity was compared.", "properties": {"density": {"bar": "met", "least_change_taken_as_resolved": "12%"}, "Young's modulus": {"bar": "missed, with an error in a change of 21% (23% among films), against a bar of 11% and 64% for predicting no change", "least_change_taken_as_resolved": "26%"}, "refractive index": {"bar": "missed, with an error in a change of 4.1% among films, against a bar of 3.5% and 19% for predicting no change", "least_change_taken_as_resolved": "7%"}, "dielectric constant κ": {"bar": "missed, with an error in a change of 37% (45% among films), against a bar of 15% and 90% for predicting no change", "least_change_taken_as_resolved": "45%"}, "Tauc gap": {"bar": "missed, with an error in a change of 23%, against a bar of 9% and 39% for predicting no change", "least_change_taken_as_resolved": "26%"}, "mean bond length": {"bar": "missed, with an error in a change of 2.7% among films, against a bar of 2% and 22% for predicting no change", "least_change_taken_as_resolved": "4%"}, "mean coordination number": {"bar": "missed, with an error in a change of 13% (15% among films), against a bar of 10% and 69% for predicting no change", "least_change_taken_as_resolved": "17%"}}}, "caution": "Some of these results are doubtful; see the notes after them.", "density_g_per_cm3": {"mean": 2.795, "standard_error": 0.037, "cells": 6}, "youngs_modulus_gpa": {"mean": 140.09, "standard_error": 7.178, "cells": 5}, "refractive_index": {"mean": 1.744, "standard_error": 0.002, "cells": 4}, "static_dielectric_constant": {"mean": 7.343, "standard_error": 0.194, "cells": 4}, "tauc_gap_ev": {"mean": 5.302, "standard_error": 0.236, "cells": 4}, "mean_coordination": {"mean": 4.042, "standard_error": 0.018, "cells": 6}, "mean_bond_length_angstrom": {"mean": 1.721, "standard_error": 0.003, "cells": 6}, "formation_energy_ev_per_atom": {"mean": -2.293, "standard_error": 0.009, "cells": 6}, "reuss_lower_bound_on_youngs_modulus_gpa": 132.393, "neighbours": {"Al": {"N": {"number": 1.578, "median_distance_angstrom": 1.884}, "O": {"number": 2.723, "median_distance_angstrom": 1.809}}, "B": {"N": {"number": 1.5, "median_distance_angstrom": 1.443}, "O": {"number": 1.357, "median_distance_angstrom": 1.377}}, "N": {"Al": {"number": 1.065, "median_distance_angstrom": 1.884}, "B": {"number": 0.171, "median_distance_angstrom": 1.443}, "Si": {"number": 1.919, "median_distance_angstrom": 1.72}}, "O": {"Al": {"number": 0.946, "median_distance_angstrom": 1.809}, "B": {"number": 0.079, "median_distance_angstrom": 1.377}, "Si": {"number": 1.343, "median_distance_angstrom": 1.633}}, "Si": {"N": {"number": 1.698, "median_distance_angstrom": 1.72}, "O": {"number": 2.309, "median_distance_angstrom": 1.633}}}, "spectrum": {"note": "Near and below the gap it includes the defect states that so fast a quench leaves.", "photon_energy_ev": [4.3, 4.8, 5.3, 5.8, 6.3, 6.8, 7.3, 7.8, 8.3], "epsilon_2": [0.001, 0.007, 0.028, 0.098, 0.265, 0.405, 0.737, 1.179, 1.645]}, "notes_on_the_results": {"known_limit": "Over the 6 cells of amorphous Si₅₉Al₃₅B₆ oxynitride with 34% N, 3 of the 14 B atoms have only two neighbours. The learned potential's fast quench often leaves such atoms, so boron's coordination here, and the properties that depend on it, needn't be a real glass's.", "remarks": ["Cell 2 gave no elastic constants. They came out unstable, which this method's noise can cause.", "HSE06's highest filled and lowest empty levels at Γ, which may be a defect's, lie 4.79, 5.02, 4.67, 4.43 eV apart in the cells. It puts the six levels on each side of the gap 0.95 eV further apart, on average, than r²SCAN does.", "Tauc's line is fitted to the cells' mean r²SCAN spectrum of independent electrons, raised by that much, where α is 30,000 to 200,000 cm⁻¹. α first reaches 10,000 cm⁻¹ at 5.65 eV and 100,000 cm⁻¹ at 7.05 eV.", "The cells' own indices are 1.743, 1.747, 1.739, 1.749, and those cells' mean density is 2.853 g/cm³."]}, "run_times": ["melt and quench on the learned potential PET-MAD-S 1.6 (with VASP's single points, to correct its pressure), 6 runs (99 to 101 atoms): 7,483 to 8,206 s each on 4 vCPUs (AMD EPYC).", "r²SCAN+rVV10 relaxation in VASP, 6 runs (99 to 101 atoms): 199 to 415 s each on 16 vCPUs (AMD EPYC, Intel Xeon).", "r²SCAN response to a field in VASP, 4 runs (99 to 101 atoms): 635 to 961 s each on 16 vCPUs (AMD EPYC).", "r²SCAN+rVV10 force constants in VASP, 4 runs (99 to 101 atoms): 461 to 685 s each on 16 vCPUs (AMD EPYC, Intel Xeon).", "r²SCAN+rVV10 elastic constants in VASP, 5 runs (99 to 101 atoms): 591 to 910 s each on 16 vCPUs (AMD EPYC, Intel Xeon).", "HSE06 levels in VASP, 4 runs (99 to 101 atoms): 92 to 183 s each on 16 vCPUs (AMD EPYC, Intel Xeon).", "r²SCAN optical spectrum in VASP, 4 runs (99 to 101 atoms): 335 to 501 s each on 16 vCPUs (AMD EPYC, Intel Xeon).", "r²SCAN+rVV10 elastic constants in VASP, with no result: 584 s on 16 vCPUs (AMD EPYC)."]}